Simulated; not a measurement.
{"formula": "Na3Mn2TaSe6", "space_group": "C2/m", "property": "relaxed structure and formation energy", "method": {"name": "r²SCAN", "program": "dft", "known_error": "On compounds other than oxides and halides in our tests, it missed measured formation enthalpies by 0.06 eV per atom and volumes by 1.6% on average. Its competing phases and elements may have used any of our builds. Put on one zero, their energies agreed within 0.13 meV per atom in nine of ten, but about one magnetic run in fifty ended in another state."}, "notes": ["A learned potential took the relaxation's first steps, and DFT finished it. No distortion of lower symmetry was looked for, except any that an order of spins or orbitals brings, so the crystal may be unstable against one.", "The values with spin–orbit coupling rest on a further run, with no atom moved and the spins started along c. All the others leave it out.", "The hull is built from a list of measured and predicted phases of these elements, in the same method. Most of those were relaxed by a learned potential and then loosely by DFT, which in a few left the potential's cell as it was.", "In our tests the cohesive energies of 22 transition metals missed by 0.4 eV per atom on average, and a compound carries its elements' errors in proportion.", "A label such as Na1 counts that element's sites, in the structure's order.", "Our list of phases has no other structure of this formula, so none was compared.", "r²SCAN can choose the wrong magnetic order, or give one to a crystal that really has none."], "caution": "Some of these results are doubtful; see the notes after them.", "structure": {"cell": {"a": 6.722, "b": 11.648, "c": 7.179, "beta": 108.24}, "sites": [["Na", "2a", 0, 0, 0], ["Na", "4g", 0, 0.3302, 0], ["Mn", "4h", 0, 0.1661, 0.5], ["Ta", "2d", 0, 0.5, 0.5], ["Se", "4i", 0.2517, 0, 0.7145], ["Se", "8j", 0.2319, 0.3396, 0.7148]], "relaxed_in": "r²SCAN", "before_relaxation": {"source": "a calculated one from the Alexandria database", "space_group": "C2/m", "cell": {"a": 6.741, "b": 11.676, "c": 7.246, "beta": 108.1}, "sites": [["Na", "2a", 0, 0, 0], ["Na", "4g", 0, 0.3314, 0], ["Mn", "4h", 0, 0.1664, 0.5], ["Ta", "2d", 0, 0.5, 0.5], ["Se", "4i", 0.2466, 0, 0.7105], ["Se", "8j", 0.2322, 0.3379, 0.7112]]}}, "values": {"formation_energy_eV_per_atom": -1.086, "energy_above_hull_meV_per_atom": 22, "cohesive_energy_eV_per_atom": 3.82, "band_gap_eV": 0.55, "gap_is_direct": false, "least_direct_gap_eV": 0.58, "density_g_per_cm3": 5.19, "volume_Å3_per_atom": 22.24, "magnetic_order": "antiferromagnetic", "kind_of_order_is_decided_in_this_method": true, "net_moment_μB_per_formula_unit": 0.0, "formation_energy_with_spin_orbit_eV_per_atom": -1.084, "band_gap_with_spin_orbit_eV": 0.53, "dimensions_of_bonding": 3, "is_polar": false, "nearest_neighbours_Å": {"Ta–Se": 2.6, "Mn–Se": 2.71, "Na–Se": 2.94}, "neighbours": {"Na1": "6 Se (4 at 2.94 and 2 at 3.04 Å) [NaSe₆ octahedron, angles 79 to 101°]", "Na2": "6 Se (2 at 2.94, 2 at 2.96 and 2 at 3.01 Å) [NaSe₆ octahedron, angles 78 to 99°]", "Mn": "6 Se (4 at 2.71 and 2 at 2.72 Å) [MnSe₆ octahedron, angles 84 to 94°]", "Ta": "6 Se (2 at 2.60 and 4 at 2.61 Å) [TaSe₆ octahedron]", "Se1": "1 Ta at 2.60 Å, 2 Mn at 2.71 Å and 3 Na (2 at 2.96 and 1 at 3.04 Å)", "Se2": "1 Ta at 2.61 Å, 2 Mn at 2.71 and 2.72 Å and 3 Na (2 at 2.94 and 1 at 3.01 Å)"}, "shortest_distances_of_other_pairs_Å": {"Na–Na": 3.85, "Mn–Mn": 3.87, "Mn–Ta": 3.88}, "lowest_mixture_of_other_formulas": [{"formula": "Na3TaSe4", "space_group": "Fdd2", "share_of_atoms": 0.667, "formation_energy_eV_per_atom": -1.192, "structure_is_by_analogy": true}, {"formula": "MnSe", "space_group": "F-43m", "share_of_atoms": 0.333, "formation_energy_eV_per_atom": -0.94, "structure_is_from": "the Materials Project"}], "energy_above_that_mixture_meV_per_atom": 22}, "notes_on_the_results": {"notes": ["Through its 6 Se, each Na shares edges with 6 Na, 4 Mn and 2 Ta, and corners with 4 Mn and 2 Ta. Through its 6 Se, Mn shares edges with 6 Na, 3 Mn and 3 Ta, and corners with 6 Na. Through its 6 Se, Ta shares edges with 6 Na and 6 Mn, and corners with 6 Na.", "The formation energy is relative to bcc Na, antiferromagnetic δ-Mn (lower in r²SCAN than its usual form), bcc Ta and trigonal Se.", "The MnSe in the mixture lies 40 meV per atom below its usual form, which is in space group Fm-3m (COD 1541251).", "The band gap is indirect, from the zone-boundary point k = (0, 1, 0) to the zone-boundary point k = (0.5, 0.5, −0.5). The least direct gap lies at the zone-boundary point k = (0, 1, 0). Here k is in the reciprocal axes of the conventional cell.", "Without a U, the gap in r²SCAN of a compound with moments on an open d shell can be several times too narrow."]}, "run_times": {"relaxation_and_ground_state": ["The learned potential PET-OMat, first guess at the structure, which DFT may not use (12 atoms): 12 s on 4 vCPUs (AMD EPYC).", "r²SCAN single point, 4 runs (12 atoms, spin-polarised): from 29 s to 39 s (both of those: 80 k-points, light settings) on 4 vCPUs (Intel Xeon), summing to 2.3 min.", "r²SCAN single point, 14 runs (spin-polarised): from 10 s (12 atoms, 160 k-points) to 39 s (24 atoms, 48 k-points, light settings) on 16 vCPUs, summing to 4.4 min.", "r²SCAN relaxation (12 atoms, 84 k-points, spin-polarised, 5 steps): 22 s on 16 vCPUs (Intel Xeon).", "r²SCAN single point with band energies, 2 runs (12 atoms, 160 k-points, spin-polarised): 44 s (bands at 13 k-points) and 65 s (bands at 150 k-points) on 16 vCPUs (Intel Xeon).", "r²SCAN single point with band energies (12 atoms, 45 k-points, bands at 9 k-points, spin-polarised): 47 s on 4 vCPUs (Intel Xeon).", "r²SCAN+SOC single point with band energies (12 atoms, 45 k-points, bands at 9 k-points): 50 s on 16 vCPUs (Intel Xeon).", "Together these used 2.2 vCPU-hours."]}}